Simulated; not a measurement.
{"formula": "HfTiIn2", "space_group": "P4/mmm", "property": "optical response and colour of a metal", "method": {"name": "r²SCAN", "program": "dft", "known_error": "In our tests on 21 metals, its reflectance near 633 nm missed the measured one by 4 percentage points in the median, but by 19 to 28 in copper, TiN and AuAl₂, and in an earlier test by 38 in VN."}, "notes": ["The spectrum is that of independent particles, without local fields or spin–orbit coupling. The free electrons' damping isn't calculated, but taken as 0.1 eV. The transitions between bands are smeared by 0.1 eV, and their lifetimes, which would smooth peaks and dips, are left out.", "A reflectance is a flat surface's at normal incidence, and the colour is that of its mirror reflection in daylight. They and ε are means over polarisations. The film is free-standing and has that mean ε, and the sunlight is AM1.5G. The sphere is far smaller than the wavelength, and a value for a range is a mean over photon energy.", "These are the figures of the magnetic order that is given, and can change much with that order. The plasma energy and colour can be far off if the moments are false. Its magnetic order, with its orbitals, has less symmetry than the structure, and so adds to any difference between polarisations. Domains, or warmth, would average that part out.", "The lowest plasmon is taken as the first energy at which ε₁ rises through zero with an ε₂ under 2, or under 5 if that zero is sharp. The strongest peak of energy loss can lie far higher. Over 8 eV ε₁ often grazes zero, so the plasmon can be many eV wide, and another zero could have counted. Its energy hasn't been tested against measurement.", "The remaining notes are on the crystal's structure and ground state.", "r²SCAN can give a metal moments that are too large, or that the real one lacks, and can choose the wrong order."], "caution": "The crystal's structure or ground state is in some doubt; see the notes after the results.", "structure": {"cell": {"a": 3.052, "c": 8.741}, "sites": [["Hf", "1a", 0, 0, 0], ["Ti", "1b", 0, 0, 0.5], ["In", "2h", 0.5, 0.5, 0.2583]], "relaxed_in": "r²SCAN", "starting_structure": "a calculated one from the Alexandria database"}, "values": {"unscreened_plasma_energy_of_free_electrons_eV": 3.45, "polarisation_of_plasmon_and_onset": "across c", "lowest_plasmon_eV": 13.91, "interband_onset_eV": null, "reflectance_percent": {"450 nm": 45, "550 nm": 48, "633 nm": 51, "650 nm": 52}, "permittivity_at_633_nm": {"ε1": 1.1, "ε2": 18}, "interband_ε2": {"0.5 eV": 60, "0.75 eV": 30, "1 eV": 27, "1.25 eV": 23, "1.5 eV": 26, "2 eV": 18, "3 eV": 14, "5 eV": 14}, "colour_CIELAB": {"L*": 75, "a*": 2, "b*": 3, "C*": 4}, "sunlight_absorbed_by_an_opaque_piece_percent": 46, "daylight_through_a_10_nm_film_percent": 28, "width_of_hyperbolic_range_eV": null, "absorption_of_a_small_sphere_in_water_um2_per_um3": {"400 to 700 nm": 15, "700 to 1350 nm": 5.6}, "mean_interband_ε2_from_800_to_2500_nm": 29}, "ground_state": {"method": "r²SCAN", "program": "dft", "energy_above_hull_meV_per_atom": 7, "magnetic_order": "antiferromagnetic"}, "notes_on_the_results": {"notes": ["The free electrons' plasma energy is 3.45 eV (3.8 across c and 2.5 along c). The plasmon is given for light polarised across c, where the crystal conducts best. That polarisation's ε₁ first rises through zero at 1.08 eV, but with an ε₂ of 22 that is too damped to count as a plasmon. The lowest zero that is sharp, or has little loss, is the plasmon at 13.91 eV.", "For light polarised across c, the ε₂ of the transitions between bands is already over 1 at 0.3 eV, the lowest energy that is looked at, so no onset is given. A clear window, in which it stays under 1 just above the plasmon, is looked for only where the plasmon lies under 5 eV.", "At 633 nm, depending on the polarisation, it reflects 53% across c and 48% along c, a contrast of 5 points.", "The absorption of a small sphere of it in water has no strong, clear peak between 0.5 and 5 eV, but rises to 37 μm² per μm³ by 5 eV. The sphere's plasmon needs ε₁ near −3.5 and a small ε₂.", "From 4.75 eV to 5.51 eV, ε₁ is negative for one polarisation and positive for another, and that is the widest of several such stretches. But to count as hyperbolic it has to be larger in size than ε₂ in both, and no such range is 0.05 eV wide. Within that stretch it comes nearest at 5.32 eV, where ε is −6.0 + 14i across c and 1.5 + 11i along c.", "The order of its spins splits polarisations that the structure makes alike, so its contrast between polarisations and any hyperbolic range may owe something to that order, and aren't given as values.", "The remaining notes are on the crystal's structure and ground state.", "In its magnetic order, a distortion strains the crystal by up to 0.3%, which is averaged out in the structure that is given."]}, "run_times": {"this_property": ["r²SCAN single point with independent-particle optics (8 atoms, 1,280 k-points, 640-point k-mesh for the optics, 132 bands, k·p interpolation between the k-points, spin-polarised): 92 s on 16 vCPUs (AMD EPYC)."]}}